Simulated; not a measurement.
{"formula": "Ca3InAs2N", "space_group": "Immm", "property": "dielectric response", "method": {"name": "r²SCAN perturbation theory, at 0 K", "program": "dft", "known_error": "In our tests against measurements, in r²SCAN, electronic permittivities were typically 5% off (81 crystals)."}, "notes": ["HSE06, or a U, can also open a gap in a crystal that is really a metal, and an insulator's response then doesn't apply to it."], "caution": "Some of these results are doubtful; see the notes after them.", "values": {"static_permittivity": null, "electronic_permittivity": null, "ionic_permittivity": null, "refractive_index": null, "principal_refractive_indices": null, "birefringence": null, "reflectance_below_the_gap": null, "electronic_polarisability_Å3_per_formula_unit": null, "static_permittivity_tensor": null, "electronic_permittivity_tensor": null, "born_charges_e": null, "infrared_active_frequencies_cm-1": null, "permittivity_that_each_adds": null, "other_optical_frequencies_cm-1": null, "highest_polar_longitudinal_frequency_cm-1": null}, "structure": {"cell": {"a": 4.421, "b": 4.594, "c": 15.184}, "sites": [["Ca", "2a", 0, 0, 0], ["Ca", "4j", 0.5, 0, 0.335], ["In", "2c", 0.5, 0.5, 0], ["As", "4j", 0.5, 0, 0.1374], ["N", "2d", 0.5, 0, 0.5]], "relaxed_in": "r²SCAN", "starting_structure": "a calculated one from the Alexandria database"}, "ground_state": {"method": "r²SCAN", "program": "dft", "energy_above_hull_meV_per_atom": 43, "magnetic_order": "none"}, "notes_on_the_results": {"notes": ["No permittivity is given. In r²SCAN the crystal has no gap, so it screens a steady field completely.", "The crystal has no gap in r²SCAN, and a separate run found one of 0.08 eV in HSE06.", "The remaining notes are on the crystal's structure and ground state.", "The ground state's bands, in r²SCAN, touch or overlap only slightly, and that functional can close a real gap."]}}